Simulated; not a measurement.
{"formula": "Pb2InNpO8", "space_group": "Cmmm", "property": "relaxed structure and formation energy", "method": {"name": "r²SCAN", "program": "dft", "known_error": "On compounds of Pa to Cm in our tests, with or without rVV10, it missed over 50 measured formation enthalpies by 0.07 to 0.08 eV per atom and 147 volumes by 2.2% on average."}, "notes": ["A learned potential took the relaxation's first steps, and DFT finished it. No distortion of lower symmetry was looked for, except any that an order of spins or orbitals brings, so the crystal may be unstable against one.", "The values with spin–orbit coupling rest on a further run, with no atom moved and the spins started along c. All the others leave it out. With Pa to Cm we haven't tested the coupling's effect on the formation energy against measurement, and it can differ much between functionals and between programs.", "The hull is built from a list of measured and predicted phases of these elements, in the same method. Most of those were relaxed by a learned potential and then loosely by DFT, which in a few left the potential's cell as it was.", "In our tests the cohesive energies of Th to Cm missed by up to 1 eV per atom.", "Without spin–orbit coupling, which lowers free atoms of Tl, Pb, Bi and Po, the cohesive energy is too high.", "The states at the Fermi level are averaged over about 0.1 eV.", "A label such as O1 counts that element's sites, in the structure's order.", "The formation energy is relative to fcc Pb, tetragonal In, α-Np and O₂ molecules.", "Our list of phases has no other structure of this formula, so none was compared.", "A partly filled 5f shell has several states in r²SCAN, and a calculation can end in one that is up to 0.1 eV per atom above the lowest, with another gap and another ranking of the magnetic orders.", "The moments on neptunium are the spins alone, without the orbital moment, which opposes the spin and is usually as large or larger. The real moments on neptunium, and their order, may be quite different, or they may vanish.", "Neptunium has no stable isotope, so this crystal is radioactive.", "r²SCAN can give a metal moments that are too large, or that the real one lacks, and can choose the wrong order."], "structure": {"cell": {"a": 7.063, "b": 7.194, "c": 6.774}, "sites": [["Pb", "4k", 0, 0, 0.2451], ["In", "2b", 0.5, 0, 0], ["Np", "2c", 0.5, 0, 0.5], ["O", "4g", 0.2008, 0, 0], ["O", "4h", 0.201, 0, 0.5], ["O", "8n", 0, 0.3133, 0.2666]], "relaxed_in": "r²SCAN", "before_relaxation": {"source": "a calculated one from the Alexandria database", "space_group": "Cmmm", "cell": {"a": 7.148, "b": 7.337, "c": 6.881}, "sites": [["Pb", "4k", 0, 0, 0.2462], ["In", "2b", 0.5, 0, 0], ["Np", "2c", 0.5, 0, 0.5], ["O", "4g", 0.2022, 0, 0], ["O", "4h", 0.2048, 0, 0.5], ["O", "8n", 0, 0.317, 0.2715]]}}, "values": {"formation_energy_eV_per_atom": -1.8, "energy_above_hull_meV_per_atom": 83, "cohesive_energy_eV_per_atom": 4.73, "band_gap_eV": 0.0, "states_at_fermi_level_per_eV_per_atom": 0.13, "unenhanced_sommerfeld_coefficient_mJ_per_K2_per_mol_of_atoms": 0.31, "density_g_per_cm3": 8.63, "volume_Å3_per_atom": 14.34, "magnetic_order": "antiferromagnetic", "kind_of_order_is_decided_in_this_method": true, "net_moment_μB_per_formula_unit": 0.0, "formation_energy_with_spin_orbit_eV_per_atom": -1.776, "band_gap_with_spin_orbit_eV": 0.0, "states_at_fermi_level_with_spin_orbit_per_eV_per_atom": 0.14, "dimensions_of_bonding": 3, "is_polar": false, "nearest_neighbours_Å": {"Np–O": 2.07, "In–O": 2.11, "Pb–O": 2.18}, "neighbours": {"Pb": "6 O (2 at 2.18, 2 at 2.24 and 2 at 2.26 Å) [PbO₆ octahedron, angles 79 to 100°]", "In": "6 O (2 at 2.11 and 4 at 2.25 Å) [InO₆ octahedron, angles 73 to 107°]", "Np": "6 O (4 at 2.07 and 2 at 2.11 Å) [NpO₆ octahedron, angles 81 to 99°]", "O1": "1 In at 2.11 Å and 2 Pb at 2.18 Å", "O2": "1 Np at 2.11 Å and 2 Pb at 2.24 Å", "O3": "1 Np at 2.07 Å, 1 In at 2.25 Å and 1 Pb at 2.26 Å"}, "shortest_distances_of_other_pairs_Å": {"Pb–Pb": 3.32, "In–Np": 3.39, "Pb–In": 3.9, "Pb–Np": 3.93}, "lowest_mixture_of_other_formulas": [{"formula": "PbNpO4", "space_group": "Pbcm", "share_of_atoms": 0.5, "formation_energy_eV_per_atom": -2.509, "structure_is_by_analogy": true}, {"formula": "PbO2", "space_group": "P4_2/mnm", "share_of_atoms": 0.25, "formation_energy_eV_per_atom": -0.964, "structure_is_from": "the Materials Project"}, {"formula": "In2O3", "space_group": "Ia-3", "share_of_atoms": 0.208, "formation_energy_eV_per_atom": -1.851, "structure_is_from": "the Materials Project"}, {"formula": "O2", "space_group": "C2/m", "share_of_atoms": 0.042, "formation_energy_eV_per_atom": -0.028, "structure_is_from": "the Materials Project"}], "energy_above_that_mixture_meV_per_atom": 83}, "notes_on_the_results": {"notes": ["Through its 6 O, Pb shares edges with 2 Pb, and corners with 4 In and 4 Np. Through its 6 O, In shares edges with 2 Np, and corners with 8 Pb. Through its 6 O, Np shares edges with 2 In, and corners with 8 Pb.", "Its Fermi level lies about 0.5 eV above a gap of about 0.7 eV, with 2 electrons between them for every 24 atoms. r²SCAN puts the filled 5f levels of neptunium too high and the empty ones too low, which can close a gap. Such salts are usually insulators, so the real crystal may well have a gap."]}, "run_times": {"relaxation_and_ground_state": ["The learned potential PET-OMat, first guess at the structure, which DFT may not use (12 atoms): 10 s on 4 vCPUs (AMD EPYC).", "r²SCAN single point, 7 runs: from 20 s (12 atoms, 96 k-points, light settings) to 2.6 min (24 atoms, 48 k-points, spin-polarised, light settings) on 4 vCPUs (Intel Xeon), summing to 7.6 min.", "r²SCAN single point, 13 runs (spin-polarised): from 14 s (24 atoms, 48 k-points, light settings) to 51 s (24 atoms, 256 k-points) on 16 vCPUs (Intel Xeon), summing to 6.3 min.", "r²SCAN relaxation, 2 runs (spin-polarised): 73 s (12 atoms, 216 k-points, 8 steps) and 87 s (24 atoms, 128 k-points, 4 steps) on 16 vCPUs (Intel Xeon).", "r²SCAN single point with band energies (24 atoms, 256 k-points, bands at 130 k-points, spin-polarised): 2.1 min on 16 vCPUs (Intel Xeon).", "r²SCAN single point with density of states (24 atoms, 64 k-points, 512-point k-mesh for the density of states, spin-polarised): 49 s on 16 vCPUs (Intel Xeon).", "r²SCAN+SOC single point with density of states (24 atoms, 64 k-points, 512-point k-mesh for the density of states): 13 min on 16 vCPUs (Intel Xeon).", "Together these used 7.1 vCPU-hours."]}}